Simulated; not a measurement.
{"formula": "AgCu5S4", "space_group": "Pmmn", "property": "plasma frequency and Fermi velocity", "method": {"name": "r²SCAN", "program": "The DFT code and BoltzTraP2 26.3.1", "known_error": "In our tests on 28 metals, its plasma frequencies missed the measured ones by 13% in the median and were mostly too high, most of all in the magnets Fe and FeSn, at 1.7 and 2.6 times the measured."}, "notes": ["BoltzTraP2 interpolated the bands from 714 irreducible k-points. The sums over the Fermi surface are at 300 K, without spin–orbit coupling. The plasma frequency is Drude's, unscreened. All electrons are taken to have one mean free path λ, which isn't calculated. Correlations that make electrons heavier are left out."], "structure": {"origin_choice": 2, "cell": {"a": 7.575, "b": 8.745, "c": 5.297}, "sites": [["Ag", "2a", 0.25, 0.25, 0.1961], ["Cu", "2b", 0.25, 0.75, 0.7138], ["Cu", "8g", 0.0088, 0.0856, 0.8199], ["S", "4e", 0.25, 0.5338, 0.9737], ["S", "4f", 0.5013, 0.25, 0.5129]], "relaxed_in": "r²SCAN", "starting_structure": "a calculated one from the Alexandria database"}, "values": {"plasma_frequency_eV": 2.84, "rms_fermi_velocity_1e5_m_per_s": 3.68, "resistivity_times_mean_free_path_1e-16_ohm_m2": 23.0, "lowest_plasma_frequency_eV": 1.31, "highest_plasma_frequency_eV": 4.53, "resistivity_times_mean_free_path_along_best_axis_1e-16_ohm_m2": 9.13, "resistivity_times_mean_free_path_along_worst_axis_1e-16_ohm_m2": 105}, "ground_state": {"method": "r²SCAN", "program": "dft", "energy_above_hull_meV_per_atom": 61, "magnetic_order": "none"}, "notes_on_the_results": {"notes": ["The plasma frequency is 4.53 eV along a, 1.41 along b and 1.31 along c, with a root mean square of 2.84. On their own k-mesh, these sums have 0.40 states per eV and atom at the Fermi level.", "The resistivity times λ is 9.13 × 10⁻¹⁶ Ω m² along a, 88.1 along b and 105 along c, with a harmonic mean of 23.0."]}, "run_times": {"this_property": ["r²SCAN single point with band energies, 8 runs (20 atoms, 144 k-points): from 13 s (bands at 112 k-points) to 1.8 min (bands at 320 k-points) on 16 vCPUs, summing to 5.8 min.", "BoltzTraP2, band interpolation and Boltzmann transport, 4 runs (20 atoms, 6 bands): from 2 s (48 irreducible k-points) to 5 s (714 irreducible k-points) on 4 vCPUs (AMD EPYC), summing to 11 s.", "Together these used 94 vCPU-minutes."]}}